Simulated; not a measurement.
{"formula": "BaIn(BF4)F2", "space_group": "P1", "property": "electronic permittivity and Born charges", "method": {"name": "HSE06 perturbation theory, with the ions held, on the structure from r²SCAN", "program": "dft", "known_error": "In our tests of HSE06 on 19 crystals without moments, the electronic permittivity was typically 2% from the measured one, and at worst 35% too low."}, "notes": ["The indices and the reflectance, at normal incidence, hold well below the gap and above the vibrations, and the polarisability is by Clausius and Mossotti's relation. A single permittivity is a mean over directions, and the single index and the reflectance follow from the mean electronic permittivity. The principal indices are listed lowest first, and the birefringence is their spread.", "Tensors have x along a and y in the plane of a and b, and a Born tensor is that of the atom at its site's listed position, with a row for each direction of the field. An element's sites are numbered in the structure's order.", "The structure's stability wasn't tested in HSE06.", "The remaining notes are on the crystal's structure and ground state.", "The gap of a halide in r²SCAN is typically 25 to 35% too narrow, by our tests."], "caution": "The crystal's structure or ground state is in some doubt; see the notes after the results.", "structure": {"cell": {"a": 4.511, "b": 4.8, "c": 7.401, "alpha": 70.74, "beta": 73.52, "gamma": 90.17}, "sites": [["Ba", "1a", 0, 0, 0], ["In", "1a", 0.63, 0.7345, 0.6176], ["B", "1a", 0.2752, 0.3627, 0.2911], ["F", "1a", 0.1318, 0.5813, 0.8339], ["F", "1a", 0.2669, 0.202, 0.4864], ["F", "1a", 0.3943, 0.6591, 0.2364], ["F", "1a", 0.4608, 0.2396, 0.1544], ["F", "1a", 0.589, 1.0221, 0.8134], ["F", "1a", 0.9752, 0.361, 0.2693]], "relaxed_in": "r²SCAN", "starting_structure": "a calculated one from the Alexandria database"}, "values": {"electronic_permittivity": 2.5, "refractive_index": 1.58, "principal_refractive_indices": [1.57, 1.579, 1.596], "birefringence": 0.026, "reflectance_below_the_gap": 0.051, "electronic_polarisability_Å3_per_formula_unit": 11.5, "electronic_permittivity_tensor": [[2.52, 0, -0.03], [0, 2.48, 0.02], [-0.03, 0.02, 2.5]], "born_charges_e": [{"site": "Ba", "mean": 2.74, "tensor": [[2.8, -0.03, -0.03], [-0.02, 2.74, 0.03], [-0.05, 0.06, 2.68]]}, {"site": "In", "mean": 1.62, "tensor": [[1.73, 0.05, -0.28], [0.06, 1.79, 0.33], [-0.28, 0.34, 1.34]]}, {"site": "B", "mean": 2.5, "tensor": [[2.4, 0, 0.04], [-0.01, 2.52, -0.05], [-0.03, 0.02, 2.57]]}, {"site": "F1", "mean": -1.39, "tensor": [[-1.59, -0.04, 0.45], [-0.06, -1.3, 0.11], [0.43, 0.03, -1.29]]}, {"site": "F2", "mean": -1.01, "tensor": [[-0.89, 0.12, -0.26], [0.13, -0.88, 0.23], [-0.25, 0.24, -1.27]]}, {"site": "F3", "mean": -1.02, "tensor": [[-0.92, -0.21, 0.02], [-0.25, -1.29, 0.21], [0.03, 0.17, -0.86]]}, {"site": "F4", "mean": -1.02, "tensor": [[-0.93, 0.23, 0.19], [0.25, -1.05, -0.38], [0.22, -0.4, -1.1]]}, {"site": "F5", "mean": -1.38, "tensor": [[-1.31, -0.07, -0.08], [-0.06, -1.6, -0.52], [-0.03, -0.51, -1.24]]}, {"site": "F6", "mean": -1.02, "tensor": [[-1.29, -0.06, -0.05], [-0.03, -0.93, 0.04], [-0.04, 0.05, -0.84]]}]}, "ground_state": {"method": "r²SCAN", "program": "dft", "energy_above_hull_meV_per_atom": 52, "magnetic_order": "none"}, "notes_on_the_results": {"notes": ["Light that passes straight through the layers has indices of 1.573 and 1.588, which differ by 0.015.", "The remaining notes are on the crystal's structure and ground state.", "The crystal's relaxation moved far from the starting structure."]}, "run_times": {"this_property": ["HSE06 single point (9 atoms, 18 k-points): 13 s on 16 vCPUs (Intel Xeon).", "HSE06 DFPT permittivity and Born charges with their ground state (9 atoms, 18 k-points, further k-points of its own for the field's response): 45 s on 16 vCPUs (Intel Xeon).", "Together these used 15 vCPU-minutes."]}}